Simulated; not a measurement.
{"formula": "ScZr5Ir6", "space_group": "C2/m", "property": "relaxed structure and formation energy", "method": {"name": "r²SCAN", "program": "our DFT code", "known_error": "On alloys and other crystals with few anions or none in our tests, it missed measured formation enthalpies by 0.05 eV per atom and volumes by 1.5% on average. Its competing phases and elements may have used any of our builds. Put on one zero, their energies agreed within 0.13 meV per atom in nine of ten, but about one magnetic run in fifty ended in another state."}, "notes": ["The values with spin–orbit coupling rest on a further run, with no atom moved. All the others leave it out. In our tests on six compounds, our DFT code and VASP differed by 0.01 eV per atom on average in the coupling's effect on the formation energy.", "The hull is built from a list of measured and predicted phases of these elements, in the same method. Most of those were relaxed by a learned potential and then loosely by DFT, which in a few left the potential's cell as it was.", "In our tests the cohesive energies of 22 transition metals missed by 0.4 eV per atom on average, and a compound carries its elements' errors in proportion.", "The states at the Fermi level are averaged over about 0.1 eV.", "A label such as Zr1 counts that element's sites, in the structure's order.", "The formation energy is relative to hcp Sc (ferromagnetic in r²SCAN, unlike the real metal; the moments lower that metal by about 40 meV per Sc atom), ω-Zr (lower in r²SCAN than its usual form) and fcc Ir.", "Our list of phases has no other structure of this formula, so none was compared."], "structure": {"cell": {"a": 14.916, "b": 6.189, "c": 4.771, "beta": 106.57}, "sites": [["Sc", "2a", 0, 0, 0], ["Zr", "2b", 0, 0.5, 0], ["Zr", "4i", 0.1682, 0, 0.6403], ["Zr", "4i", 0.3291, 0, 0.3558], ["Ir", "4h", 0, 0.2514, 0.5], ["Ir", "8j", 0.1581, 0.2501, 0.1131]], "relaxed_in": "r²SCAN", "before_relaxation": {"source": "a calculated one from the Alexandria database", "space_group": "C2/m", "cell": {"a": 14.244, "b": 6.69, "c": 4.64, "beta": 103.44}, "sites": [["Sc", "2a", 0, 0, 0], ["Zr", "2b", 0, 0.5, 0], ["Zr", "4i", 0.1659, 0, 0.6643], ["Zr", "4i", 0.3339, 0, 0.3338], ["Ir", "4h", 0, 0.2479, 0.5], ["Ir", "8j", 0.1663, 0.2489, 0.1642]]}}, "values": {"formation_energy_eV_per_atom": -0.923, "energy_above_hull_meV_per_atom": 75, "cohesive_energy_eV_per_atom": 7.19, "band_gap_eV": 0.0, "states_at_fermi_level_per_eV_per_atom": 0.62, "unenhanced_sommerfeld_coefficient_mJ_per_K2_per_mol_of_atoms": 1.47, "density_g_per_cm3": 13.01, "volume_Å3_per_atom": 17.59, "magnetic_order": "none", "formation_energy_with_spin_orbit_eV_per_atom": -0.911, "band_gap_with_spin_orbit_eV": 0.0, "states_at_fermi_level_with_spin_orbit_per_eV_per_atom": 0.61, "dimensions_of_bonding": 3, "is_polar": false, "nearest_neighbours_Å": {"Sc–Ir": 2.74, "Zr–Ir": 2.74}, "neighbours": {"Sc": "8 Ir (4 at 2.74 and 4 at 2.85 Å) and 6 Zr (2 at 3.09, 2 at 3.36 and 2 at 3.42 Å)", "Zr1": "8 Ir (4 at 2.74 and 4 at 2.84 Å), 2 Sc at 3.09 Å and 4 Zr (2 at 3.39 and 2 at 3.44 Å)", "Zr2": "8 Ir at 2.77 to 2.96 Å, 4 Zr (1 at 3.08, 2 at 3.09 and 1 at 3.57 Å) and 2 Sc at 3.36 and 3.42 Å", "Zr3": "8 Ir (2 at 2.77, 2 at 2.89 and 4 at 2.93 Å) and 6 Zr at 3.08 to 3.57 Å", "Ir1": "6 Zr (2 at 2.84, 2 at 2.86 and 2 at 2.89 Å), 2 Sc at 2.85 Å and 4 Ir (1 at 3.08, 1 at 3.11 and 2 at 3.19 Å)", "Ir2": "7 Zr at 2.74 to 2.96 Å, 1 Sc at 2.74 Å and 4 Ir at 3.09 to 3.22 Å"}, "lowest_mixture_of_other_formulas": [{"formula": "ZrIr", "space_group": "Cmcm", "share_of_atoms": 0.833, "formation_energy_eV_per_atom": -0.972, "structure_is_from": "the Materials Project"}, {"formula": "ScIr", "space_group": "Pm-3m", "share_of_atoms": 0.167, "formation_energy_eV_per_atom": -1.122, "structure_is_from": "the Materials Project"}], "energy_above_that_mixture_meV_per_atom": 75}, "notes_on_the_results": {"notes": ["DFT reaches this structure both by itself and after a learned potential has taken the relaxation's first steps. No distortion of lower symmetry was looked for, except any that an order of spins or orbitals brings, so the crystal may be unstable against one.", "No lower state came from starting with parallel or opposed spins."]}, "run_times": {"relaxation_and_ground_state": ["The learned potential PET-MAD, first guess at the structure, which DFT may not use (12 atoms): 15 s on 4 vCPUs (AMD EPYC).", "Our DFT code, r²SCAN single point, 4 runs (12 atoms): from 9 s (144 k-points, light settings) to 17 s (48 k-points, spin-polarised) on 4 vCPUs (AMD EPYC), summing to 52 s.", "Our DFT code, r²SCAN single point, 9 runs: from 9 s (12 atoms, 144 k-points, spin-polarised, light settings) to 24 s (24 atoms, 72 k-points, spin-polarised, light settings) on 16 vCPUs, summing to 2.0 min.", "Our DFT code, r²SCAN relaxation, 6 runs (12 atoms): from 8 s (75 k-points, 4 steps) to 39 s (192 k-points, 19 steps) on 16 vCPUs (AMD EPYC), summing to 2.3 min.", "Our DFT code, r²SCAN single point with band energies (12 atoms, 224 k-points, bands at 310 k-points): 24 s on 16 vCPUs (AMD EPYC).", "Our DFT code, r²SCAN single point with density of states (12 atoms, 100 k-points, 800-point k-mesh for the density of states): 14 s on 16 vCPUs (AMD EPYC).", "Our DFT code, r²SCAN+SOC single point with density of states (12 atoms, 100 k-points, 800-point k-mesh for the density of states): 43 s on 16 vCPUs (AMD EPYC).", "Together these used 96 vCPU-minutes."]}}